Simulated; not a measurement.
{"formula": "Ag3ZnGa", "space_group": "C2/m", "property": "relaxed structure and formation energy", "method": {"name": "r²SCAN", "program": "dft", "known_error": "On alloys and other crystals with few anions or none in our tests, it missed measured formation enthalpies by 0.05 eV per atom and volumes by 1.5% on average. Its competing phases and elements may have used any of our builds. Put on one zero, their energies agreed within 0.13 meV per atom in nine of ten, but about one magnetic run in fifty ended in another state."}, "notes": ["The hull is built from a list of measured and predicted phases of these elements, in the same method. Most of those were relaxed by a learned potential and then loosely by DFT, which in a few left the potential's cell as it was.", "In our tests the cohesive energies of 22 transition metals missed by 0.4 eV per atom on average, and a compound carries its elements' errors in proportion.", "The states at the Fermi level are averaged over about 0.1 eV.", "A label such as Ag1 counts that element's sites, in the structure's order.", "The formation energy is relative to fcc Ag, hcp Zn and α-Ga.", "Our list of phases has no other structure of this formula, so none was compared."], "caution": "Some of these results are doubtful; see the notes after them.", "values": {"formation_energy_eV_per_atom": 0.05, "energy_above_hull_meV_per_atom": 85, "cohesive_energy_eV_per_atom": 2.53, "band_gap_eV": 0.0, "states_at_fermi_level_per_eV_per_atom": 0.28, "unenhanced_sommerfeld_coefficient_mJ_per_K2_per_mol_of_atoms": 0.66, "density_g_per_cm3": 8.73, "volume_Å3_per_atom": 17.44, "magnetic_order": "none", "dimensions_of_bonding": 3, "is_polar": false, "nearest_neighbours_Å": {"Ga–Ga": 2.44, "Zn–Zn": 2.58, "Ag–Ga": 2.69, "Ag–Zn": 2.7}, "neighbours": {"Ag1": "4 Ga (2 at 2.69 and 2 at 3.43 Å), 2 Zn at 2.71 Å and 6 Ag at 2.83 to 3.11 Å", "Ag2": "4 Ga (2 at 2.69 and 2 at 3.47 Å), 2 Zn at 2.70 Å and 6 Ag at 2.83 to 3.10 Å", "Ag3": "4 Zn (2 at 2.76 and 2 at 2.77 Å), 6 Ag (2 at 2.83, 2 at 3.10 and 2 at 3.11 Å) and 2 Ga at 3.03 Å", "Zn": "2 Zn at 2.58 and 2.59 Å and 8 Ag at 2.70 to 2.77 Å", "Ga": "2 Ga at 2.44 and 2.74 Å and 10 Ag (4 at 2.69, 2 at 3.03 and 4 at 3.43 to 3.47 Å)"}, "lowest_mixture_of_other_formulas": [{"formula": "Ag4ZnGa", "space_group": "Pnma", "share_of_atoms": 0.818, "formation_energy_eV_per_atom": -0.036, "structure_is_from": "Alexandria"}, {"formula": "Ag6Zn7", "space_group": "R-3m", "share_of_atoms": 0.118, "formation_energy_eV_per_atom": -0.052, "structure_is_from": "Alexandria"}, {"formula": "Ga", "share_of_atoms": 0.064}], "energy_above_that_mixture_meV_per_atom": 85}, "structure": {"cell": {"a": 8.186, "b": 5.175, "c": 9.201, "beta": 116.5}, "sites": [["Ag", "4i", 0.0659, 0, 0.2798], ["Ag", "4i", 0.2838, 0, 0.7226], ["Ag", "4i", 0.3321, 0, 0.1625], ["Zn", "4g", 0, 0.2494, 0], ["Ga", "4h", 0, 0.2647, 0.5]], "relaxed_in": "r²SCAN", "before_relaxation": {"source": "a calculated one from the Alexandria database", "space_group": "C2/m", "cell": {"a": 8.214, "b": 6.019, "c": 8.147, "beta": 118.64}, "sites": [["Ag", "4i", 0.148, 0, 0.348], ["Ag", "4i", 0.2524, 0, 0.7524], ["Ag", "4i", 0.3476, 0, 0.1443], ["Zn", "4g", 0, 0.2099, 0], ["Ga", "4h", 0, 0.2859, 0.5]]}}, "notes_on_the_results": {"notes": ["DFT reaches this structure both by itself and after a learned potential has taken the relaxation's first steps. No distortion of lower symmetry was looked for, except any that an order of spins or orbitals brings, so the crystal may be unstable against one.", "The crystal's relaxation moved far from the starting structure.", "The crystal's structure is within 0.1 Å of space group Fmmm.", "No lower state came from starting with parallel spins."]}, "run_times": {"relaxation_and_ground_state": ["The learned potential PET-MAD, first guess at the structure, which DFT may not use (10 atoms): 13 s on 4 vCPUs (Intel Xeon).", "r²SCAN single point, 3 runs (10 atoms): from 16 s (192 k-points, light settings) to 23 s (63 k-points, spin-polarised) on 4 vCPUs (Intel Xeon), summing to 61 s.", "r²SCAN single point, 2 runs (10 atoms, 192 k-points, spin-polarised, light settings): 12 to 14 s each on 16 vCPUs (Intel Xeon).", "r²SCAN relaxation, 7 runs (10 atoms): from 7 s (96 k-points, 2 steps) to 53 s (240 k-points, 14 steps) on 16 vCPUs, summing to 3.2 min.", "r²SCAN single point with band energies (10 atoms, 300 k-points, bands at 392 k-points): 11 s on 16 vCPUs (AMD EPYC).", "Together these used 66 vCPU-minutes."]}}